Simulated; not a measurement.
{"material": "amorphous Ge₃₁Sb₁₆As₁₁Se₄₂", "family": "infrared chalcogenide glasses", "design": {"base": "Se", "second": "Ge", "second_percent": 31, "third": "Sb", "third_percent": 16, "fourth": "As", "fourth_percent": 11}, "nominal_atomic_percent": {"As": 11.0, "Ge": 31.0, "Sb": 16.0, "Se": 42.0}, "method": "One cell of this glass, which learned potentials quenched from the melt and DFT then relaxed. One cell's values scatter about the glass's. The melts were cooled under a load, which was chosen to bring six trial glasses near their measured densities. So fast a quench leaves more disorder than a real glass has, and the composition may really crystallise or unmix. VASP then calculated the cells in r²SCAN+rVV10 at one k-point, without spin. A cell counts as relaxed if no force is over 0.15 eV/Å. A learned potential proposes how the ions follow a strain or a field, and directions in which it slides are pinned. That can leave one cell's modulus a fifth too high. The moduli are Voigt's averages, an upper bound. Neighbours are counted within 0.4 Å of the sum of their covalent radii but not across four-membered rings, and their means are over the atoms. The mean bond length averages each kind of bond's median. The formation energy is from the elements' crystals and molecules, whose runs had their own cutoff and k-meshes, with no correction. The electrons' responses are plain r²SCAN's. The spectrum is of independent electrons on a finer mesh, with the empty bands raised by HSE06's shift. Tauc's line is fitted where α is 100,000 to 400,000 per cm. The index is at 1550 nm, from that spectrum alone. The index leaves out the defects' absorption, below the Tauc gap or under 0.25 eV in r²SCAN. A nearly gapless cell's index can be a fifth from the others'.", "check_against_measurements": {"summary": "Against measurements on chalcogenide films and glasses, this method's mean error, and its root-mean-square error in a change, were: density 3% low and 4% (32 cases, and 1 with no value); Young's modulus 14% low and 20% (32 cases); index 7% high and 11% (18 cases); dielectric constant κ 4% high and 24% (8 cases, and 2 with no value); Tauc gap 22% low and 29% (27 cases). Over amorphous materials of all sorts, they were 1% high and 2% for 50 bond lengths, and 1% high and 13% for 53 coordination numbers. Between like materials the Tauc gap did no better than predicting no change. There were too few cases to judge dielectric constant κ. No formation energy or thermal conductivity was compared.", "properties": {"density": {"bar": "met", "least_change_taken_as_resolved": "10%"}, "Young's modulus": {"bar": "missed, with an error in a change of 20%, against a bar of 13% and 44% for predicting no change", "least_change_taken_as_resolved": "22%"}, "refractive index": {"bar": "missed, with an error in a change of 11%, against a bar of 3.5% and 22% for predicting no change", "least_change_taken_as_resolved": "13%"}, "mean bond length": {"bar": "missed, with an error in a change of 2.7% among films, against a bar of 2% and 22% for predicting no change", "least_change_taken_as_resolved": "4%"}, "mean coordination number": {"bar": "missed, with an error in a change of 13% (15% among films), against a bar of 10% and 69% for predicting no change", "least_change_taken_as_resolved": "17%"}}, "failed": {"Tauc gap, between like materials": "an error in a change of 29%, against a bar of 9% and 24% for predicting no change"}}, "atoms_in_the_cell": {"As": 11, "Ge": 30, "Sb": 15, "Se": 41}, "density_g_per_cm3": 5.006, "youngs_modulus_gpa": 31.554, "mean_coordination": 2.887, "mean_bond_length_angstrom": 2.52, "formation_energy_ev_per_atom": -0.089, "bulk_modulus_gpa": 22.195, "shear_modulus_gpa": 12.491, "failures": [], "structure_from_the_learned_potential": {"cubic_cell_side_angstrom": 13.773, "positions_angstrom": {"As": [[6.559, 1.936, 1.358], [8.88, 7.169, 8.758], [10.381, 7.831, 4.917], [2.616, 9.919, 11.689], [11.598, 4.644, 6.026], [3.624, 12.166, 6.244], [7.631, 9.057, 7.782], [12.947, 1.828, 4.732], [13.027, 10.089, 11.622], [10.857, 9.081, 11.795], [4.371, 10.8, 8.145]], "Ge": [[12.041, 10.4, 1.433], [1.447, 11.48, 2.755], [13.555, 10.103, 6.7], [12.143, 13.652, 6.137], [1.576, 2.178, 4.865], [7.78, 9.324, 3.017], [7.184, 3.355, 4.288], [2.269, 10.675, 9.36], [0.792, 3.338, 8.071], [2.248, 7.507, 11.274], [10.042, 12.807, 10.184], [4.341, 10.391, 4.754], [4.899, 5.623, 12.617], [12.463, 2.199, 11.241], [13.257, 6.205, 6.954], [7.844, 4.477, 6.426], [6.792, 12.361, 11.689], [12.608, 6.482, 9.319], [7.964, 5.909, 0.199], [6.826, 1.197, 7.472], [11.925, 12.191, 11.871], [12.748, 8.125, 5.523], [12.077, 3.313, 7.955], [6.139, 1.823, 12.695], [9.736, 6.137, 6.667], [5.719, 12.563, 9.313], [9.913, 3.502, 0.225], [4.71, 6.9, 3.284], [13.414, 3.219, 1.513], [6.29, 7.614, 6.295]], "Sb": [[11.443, 11.271, 7.845], [13.523, 7.058, 1.611], [9.717, 2.47, 3.744], [9.468, 11.992, 3.575], [9.096, 1.093, 1.251], [1.046, 12.071, 5.446], [1.863, 0.331, 10.826], [5.453, 13.213, 1.477], [12.765, 0.766, 2.328], [9.454, 10.103, 6.04], [6.018, 9.198, 0.959], [1.78, 0.115, 1.657], [11.04, 8.591, 9.257], [1.937, 4.654, 3.852], [5.866, 7.341, 10.727]], "Se": [[1.955, 3.648, 1.356], [1.684, 5.326, 7.05], [2.863, 6.597, 13.378], [0.151, 6.385, 11.295], [5.851, 5.272, 1.023], [13.658, 0.146, 12.578], [0.609, 8.168, 3.804], [6.125, 1.393, 5.231], [3.491, 10.221, 2.553], [8.568, 4.411, 12.215], [0.754, 12.542, 9.081], [7.3, 11.523, 0.707], [7.146, 7.042, 4.092], [6.616, 10.884, 4.558], [12.585, 4.964, 2.943], [11.19, 8.193, 1.366], [4.778, 3.459, 11.524], [0.507, 10.338, 0.766], [4.021, 8.153, 5.688], [4.636, 13.6, 12.738], [4.93, 1.04, 8.939], [7.998, 0.81, 11.49], [7.964, 8.145, 13.205], [12.269, 3.881, 13.213], [11.741, 1.029, 8.321], [5.966, 5.591, 7.458], [11.269, 4.494, 9.873], [2.21, 1.731, 7.125], [1.075, 2.932, 10.523], [7.618, 12.741, 7.801], [11.981, 11.237, 3.708], [4.999, 9.719, 11.487], [9.578, 5.291, 1.828], [8.347, 2.882, 8.161], [1.091, 8.908, 8.265], [4.496, 4.631, 4.166], [9.752, 0.266, 5.291], [3.088, 0.694, 3.808], [3.631, 6.654, 9.566], [9.051, 10.698, 10.954], [10.775, 11.99, 0.263]]}}, "structure_relaxed_by_dft": {"cubic_cell_side_angstrom": 13.883, "positions_angstrom": {"As": [[6.778, 1.745, 1.445], [8.906, 7.053, 8.757], [10.513, 7.73, 4.914], [2.586, 9.912, 11.764], [11.743, 4.506, 6.101], [3.566, 12.176, 6.32], [7.768, 8.986, 7.718], [13.13, 1.819, 4.828], [12.969, 10.308, 11.453], [10.818, 9.651, 12.206], [4.43, 10.832, 8.219]], "Ge": [[11.997, 10.676, 1.405], [1.362, 11.638, 2.819], [13.585, 10.094, 6.747], [12.209, 13.759, 6.182], [1.657, 2.143, 5.003], [7.861, 9.309, 3.153], [7.247, 3.4, 4.217], [2.319, 10.736, 9.424], [0.872, 3.274, 8.203], [2.342, 7.491, 11.27], [9.58, 13.012, 9.87], [4.288, 10.399, 4.808], [5.002, 5.567, 12.733], [12.696, 2.271, 11.461], [13.366, 6.165, 6.947], [7.982, 4.457, 6.377], [6.882, 12.303, 11.841], [12.746, 6.598, 9.314], [8.081, 6.044, 0.134], [6.922, 1.244, 7.525], [12.02, 12.541, 11.675], [12.902, 8.092, 5.481], [12.275, 3.262, 8.086], [6.246, 1.653, 12.891], [9.898, 6.07, 6.705], [5.833, 12.582, 9.419], [10.037, 3.593, 13.776], [4.659, 6.903, 3.331], [13.545, 3.427, 1.51], [6.329, 7.567, 6.277]], "Sb": [[11.399, 10.864, 8.1], [13.589, 7.267, 1.554], [9.882, 2.652, 3.809], [9.184, 12.621, 3.54], [9.361, 0.942, 1.497], [0.971, 12.156, 5.568], [1.928, 0.276, 10.991], [5.49, 13.271, 1.671], [12.888, 0.953, 2.359], [9.565, 9.999, 5.978], [6.069, 9.314, 1.095], [1.754, 0.185, 1.723], [10.932, 8.499, 9.692], [1.874, 4.676, 4.061], [5.968, 7.394, 10.927]], "Se": [[2.007, 3.731, 1.551], [1.708, 5.323, 7.242], [2.85, 6.409, 13.337], [0.262, 6.366, 11.22], [5.984, 5.321, 1.012], [13.854, 0.207, 12.752], [0.656, 8.284, 3.759], [6.195, 1.427, 5.288], [3.409, 10.356, 2.592], [8.792, 4.969, 12.063], [0.781, 12.625, 9.236], [7.363, 11.636, 0.9], [7.147, 6.992, 4.073], [6.583, 10.837, 4.676], [12.64, 5.196, 2.873], [11.228, 8.416, 1.451], [5.071, 3.383, 11.649], [0.383, 10.59, 0.788], [4.026, 8.151, 5.754], [4.576, 13.768, 13.095], [5.073, 0.968, 9.029], [8.13, 0.663, 11.624], [7.945, 8.333, 13.383], [12.627, 4.083, 13.267], [11.919, 0.986, 8.463], [6.046, 5.524, 7.425], [11.478, 4.548, 9.939], [2.334, 1.7, 7.261], [1.226, 2.882, 10.648], [7.76, 12.841, 7.843], [11.704, 11.676, 3.559], [4.981, 9.738, 11.735], [9.693, 5.332, 1.675], [8.412, 2.942, 8.235], [1.199, 8.973, 8.228], [4.445, 4.612, 4.146], [9.815, 0.539, 5.447], [3.142, 0.658, 3.854], [3.829, 6.8, 9.578], [8.787, 10.844, 10.743], [10.673, 11.976, 13.781]]}}, "run_times": ["melt and quench on a learned NEP in LAMMPS, and an anneal on PET-MAD-S 1.6, 6 runs (97 to 103 atoms): 736 to 788 s each on 4 vCPUs (Intel Xeon).", "r²SCAN+rVV10 relaxation in VASP, 6 runs (97 to 103 atoms): 509 to 2,300 s each on 16 vCPUs (AMD EPYC, Intel Xeon).", "r²SCAN response to a field in VASP, 3 runs (97 to 103 atoms): 1,196 to 4,257 s each on 16 vCPUs (AMD EPYC, Intel Xeon).", "r²SCAN+rVV10 force constants in VASP, 2 runs (97 to 103 atoms): 572 to 884 s each on 16 vCPUs (AMD EPYC, Intel Xeon).", "r²SCAN+rVV10 elastic constants in VASP, 6 runs (97 to 103 atoms): 656 to 1,588 s each on 16 vCPUs (AMD EPYC, Intel Xeon).", "HSE06 levels in VASP, 4 runs (97 to 103 atoms): 112 to 195 s each on 16 vCPUs (AMD EPYC, Intel Xeon).", "r²SCAN optical spectrum in VASP, 4 runs (97 to 103 atoms): 337 to 695 s each on 16 vCPUs (AMD EPYC, Intel Xeon).", "r²SCAN response to a field in VASP, with no result: 9,620 s on 16 vCPUs (AMD EPYC)."]}